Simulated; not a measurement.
{"formula": "Sc2Te3", "space_group": "Immm", "property": "lattice thermal conductivity", "of": {"temperature_K": 600}, "method": {"name": "the phonons' Boltzmann equation with three-phonon, four-phonon and isotope scattering, and wave-like tunnelling between branches, on forces from r²SCAN+rVV10", "program": "The DFT code, phono3py 4.13 and FourPhonon 1.3, with our own scripts for the force constants", "known_error": "In our test of r²SCAN near 300 K on 7 crystals with such strongly damped phonons, it was typically a factor of 1.4 from the measured value, and mostly too low."}, "notes": ["The conductivity is a mean over directions, for the perfect lattice as it is at 0 K, whether or not that survives to this temperature.", "The force constants were fitted to the forces in 138 randomly displaced supercells, without the long-range forces of Born charges, for which the crystal's gap in r²SCAN+rVV10 is too narrow.", "The strongest bonds set the cubic forces' share, which says little of a loosely held atom.", "The carriers' medians are weighted by the heat that each mode carries, and that of the free path needn't be the product of the other two. These medians follow whichever modes still carry the heat, so more scattering can raise them.", "The carriers' speed along a direction is only its part that way, and the figures that name no direction are of the mean.", "Branches are counted from the lowest at each wavevector.", "The phonons' mesh has 2,470 wavevectors, and a listed mode's share of the heat is that of all its equivalent wavevectors together. The modes nearest Γ also stand for the longer waves that the mesh misses, so their shares, and those of the lowest frequencies, depend on the mesh. The four-phonon rates are sampled at random, so the lifetime and share of a mode that is scattered mostly that way can be far off.", "Tunnelling between branches is in the conductivity, and is left out of the shares of the heat and of the medians.", "An element's sites are numbered in the order in which the structure lists them.", "Wavevectors q are in the reciprocal axes of the conventional cell.", "The values leave out spin–orbit coupling.", "The remaining notes are on the crystal's structure and ground state.", "With spin–orbit coupling a gap in r²SCAN+rVV10 is usually too narrow, so it needn't be nearer the real one than the gap without."], "caution": "Some of these results are doubtful; see the notes after them.", "structure": {"cell": {"a": 4.085, "b": 5.829, "c": 12.594}, "sites": [["Sc", "4i", 0, 0, 0.1639], ["Te", "2b", 0, 0.5, 0.5], ["Te", "4j", 0.5, 0, 0.3276]], "relaxed_in": "r²SCAN+rVV10", "starting_structure": "a calculated one from the Alexandria database"}, "values": {"conductivity_W_per_m_K": 2.5, "conductivity_by_axis_W_per_m_K": {"a": 3.1, "b": 3.0, "c": 1.4}, "isotopically_pure_conductivity_W_per_m_K": 2.5, "conductivity_in_100_nm_grains_W_per_m_K": 1.8, "conductivity_by_axis_within_one_100_nm_grain_W_per_m_K": {"a": 2.2, "b": 2.4, "c": 0.96}, "frequency_below_which_heat_is_carried_in_100_nm_grains_cm-1": {"50%": 63, "90%": 128}, "percent_of_heat_by_the_lowest_three_branches_in_100_nm_grains": 57, "lattice_thermal_diffusivity_mm2_per_s": 1.8, "isochoric_heat_capacity_MJ_per_m3_K": 1.37, "heat_carriers": {"median_free_path_nm": 12, "median_speed_km_per_s": 2.0, "median_lifetime_ps": 7.8, "percent_of_heat_capacity_that_carries_half_the_heat": 2.5}, "heat_carriers_along_the_best_direction": {"median_speed_km_per_s": 1.7, "median_lifetime_ps": 9.7, "percent_of_heat_capacity_that_carries_half_the_heat": 0.98}, "heat_carriers_along_the_worst_direction": {"median_speed_km_per_s": 1.5, "median_lifetime_ps": 18, "percent_of_heat_capacity_that_carries_half_the_heat": 0.31}, "frequency_below_which_heat_is_carried_cm-1": {"50%": 46, "90%": 114}, "percent_of_heat_by_frequency_cm-1": {"0 to 20": 21, "20 to 40": 25, "40 to 60": 14, "60 to 80": 15, "80 to 100": 10, "100 to 120": 6, "120 to 140": 4, "140 to 160": 0, "160 to 180": 0, "over 180": 5}, "percent_of_heat_by_branch": {"1": 22, "2": 23, "3": 22, "4": 6, "5": 4, "6": 6, "7 to 15": 16}, "modes_that_carry_the_most_heat": [{"branch": 1, "at": "q = (1/19, 0, 0)", "equivalent_wavevectors": 2, "frequency_cm-1": 9, "speed_km_per_s": 2.1, "lifetime_ps": 400, "percent_of_heat": 2.7}, {"branch": 3, "at": "q = (1/19, 0, 0)", "equivalent_wavevectors": 2, "frequency_cm-1": 18, "speed_km_per_s": 4.1, "lifetime_ps": 96, "percent_of_heat": 2.5}, {"branch": 2, "at": "q = (0, 1/13, 0)", "equivalent_wavevectors": 2, "frequency_cm-1": 9, "speed_km_per_s": 2.0, "lifetime_ps": 370, "percent_of_heat": 2.5}, {"branch": 1, "at": "q = (1/19, 1/13, 1/5)", "equivalent_wavevectors": 8, "frequency_cm-1": 15, "speed_km_per_s": 1.9, "lifetime_ps": 92, "percent_of_heat": 1.8}, {"branch": 1, "at": "q = (1/19, 0, 1/5)", "equivalent_wavevectors": 4, "frequency_cm-1": 12, "speed_km_per_s": 1.8, "lifetime_ps": 150, "percent_of_heat": 1.6}, {"branch": 2, "at": "q = (1/19, 0, 1/5)", "equivalent_wavevectors": 4, "frequency_cm-1": 14, "speed_km_per_s": 2.0, "lifetime_ps": 130, "percent_of_heat": 1.6}, {"branch": 3, "at": "q = (0, 0, 1/5)", "equivalent_wavevectors": 2, "frequency_cm-1": 15, "speed_km_per_s": 2.8, "lifetime_ps": 90, "percent_of_heat": 1.4}, {"branch": 1, "at": "q = (0, 0, 1/5)", "equivalent_wavevectors": 2, "frequency_cm-1": 11, "speed_km_per_s": 2.0, "lifetime_ps": 170, "percent_of_heat": 1.4}], "heat_capacity_weighted_anharmonic_linewidth_percent_of_frequency": 4.7, "cubic_forces_at_classical_thermal_displacements_percent_of_harmonic": 27, "four_phonon_percent_of_heat_carrying_phonons_scattering": 16, "tunnelling_percent_of_conductivity": 6}, "ground_state": {"method": "r²SCAN+rVV10", "program": "dft", "energy_above_hull_meV_per_atom": 36, "magnetic_order": "none"}, "notes_on_the_results": {"notes": ["The conductivity would be 21% higher without four-phonon scattering, and unchanged in the relaxation-time approximation.", "Our own correction for the longest sound waves, which phono3py's mesh samples poorly, gives 9% of the conductivity.", "The grains' walls are taken to scatter every phonon. The conductivity in grains includes 0.14 W/(m K) of tunnelling, which was calculated again with the walls' scattering added to the modes' widths. The values by axis within one grain include tunnelling.", "Tunnelling isn't calculated again for the mean values without four-phonon scattering and with one isotope of each element, but is held at 0.14 W/(m K).", "By the fitted force constants, the lowest optical mode at Γ is 56 cm⁻¹, moving the atoms mostly along b, with 90% of its kinetic energy on Te (73% on Te1 and 18% on Te2); and the lowest mode of the waves that double the cell, at q = (0, 1/2, 1/2), is 29 cm⁻¹, with 91% of its kinetic energy on Te (58% on Te1 and 34% on Te2). Under 40 cm⁻¹ the fit can be off by tens of cm⁻¹, and can hide a weak instability. A mode can be low because its atoms are heavy, so these shares needn't show which atom is held most loosely.", "At 600 K its phonons are strongly damped. Heat then also shifts their frequencies, which is left out, and can change the value by a third or more.", "A separate calculation of its harmonic spectrum, by frozen waves, found no imaginary mode at its own wavevectors.", "The remaining notes are on the crystal's structure and ground state.", "The crystal lies 36 meV per atom above another structure of this formula, a measured one (COD 9008008) in space group Fddd.", "In r²SCAN+rVV10, a gap as narrow as this crystal's is often half the real one, or less."]}, "run_times": {"this_property": ["Drawing of randomly displaced supercells: 1 s on 4 vCPUs (AMD EPYC).", "r²SCAN+rVV10 single point, 142 runs: from 9 s (25 atoms, 24 k-points) to 56 s (30 atoms, 80 k-points) on 16 vCPUs (AMD EPYC), summing to 41 min.", "phono3py and FourPhonon, phonon Boltzmann transport with three-phonon scattering and randomly sampled four-phonon processes, after a fit of force constants to given forces (5 atoms, 2,470 three-phonon q-points): 6.0 min on 16 vCPUs (AMD EPYC).", "Together these used 13 vCPU-hours."]}}